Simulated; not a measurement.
{"formula": "Rb3GeS3", "space_group": "C2/m", "property": "effective masses", "method": {"name": "r²SCAN+rVV10 without spin–orbit coupling or phonons, as the bare bands' conductivity masses, averaged over each edge's carriers at 300 K", "program": "The DFT code and BoltzTraP2 26.3.1", "known_error": "In our tests against HSE06 with spin–orbit coupling, r²SCAN's mean masses were 8% off for the electrons of 12 semiconductors and 13% off for the holes of nine, which were mostly too light."}, "notes": ["A carrier's mass is the harmonic mean over directions.", "The distance to the next band is the least at one k-point, among the states within 0.1 eV of the edge.", "Coordinates of k are in the reciprocal axes of the conventional cell.", "The remaining notes are on the crystal's structure and ground state.", "The gap in r²SCAN+rVV10 is typically 20 to 30% too narrow, by our tests."], "structure": {"cell": {"a": 8.951, "b": 12.736, "c": 8.339, "beta": 115.68}, "sites": [["Rb", "4e", 0.25, 0.25, 0], ["Rb", "4h", 0, 0.1684, 0.5], ["Rb", "4i", 0.2788, 0, 0.3152], ["Ge", "4i", 0.3842, 0, 0.8473], ["S", "4i", 0.1398, 0, 0.8606], ["S", "8j", 0.0953, 0.3568, 0.2957]], "relaxed_in": "r²SCAN+rVV10", "starting_structure": "a calculated one, made by putting other elements into a structure from the Materials Project or the Crystallography Open Database and relaxing it with the learned potential PET-OMat"}, "values": {"electron_mass_mₑ": 0.77, "electron_masses_by_direction_mₑ": {"at 9° from c": 0.62, "along b": 0.69, "at 9° from the normal to the bc plane": 1.2}, "electron_density_of_states_mass_mₑ": 1.2, "effective_density_of_conduction_states_at_300_K_per_cm3": 3.3e+19, "conduction_bottom_at": "near k = (0.29, 0, 0.33)", "distance_to_the_next_conduction_band_eV": 0.71, "hole_mass_mₑ": 1.8, "hole_masses_by_direction_mₑ": {"at 2° from the normal to the ab plane": 1.1, "along b": 1.6, "at 2° from a": 6.2}, "hole_density_of_states_mass_mₑ": 2.8, "effective_density_of_valence_states_at_300_K_per_cm3": 1.2e+20, "valence_top_at": "near k = (0.25, 1, −0.05)", "distance_to_the_next_valence_band_eV": 0.33}, "ground_state": {"method": "r²SCAN+rVV10", "program": "dft", "energy_above_hull_meV_per_atom": 0, "magnetic_order": "none"}, "run_times": {"this_property": ["r²SCAN+rVV10 single point with band energies, 5 runs (14 atoms, 3×3×3 k-mesh): from 7 s (bands at 44 k-points) to 26 s (bands at 275 k-points) on 16 vCPUs, summing to 89 s.", "r²SCAN+rVV10 single point with band energies (14 atoms, 3×3×3 k-mesh, bands at 1 k-point): 17 s on 4 vCPUs (Intel Xeon).", "BoltzTraP2, band interpolation and Boltzmann transport (14 atoms, 3 bands, 532 irreducible k-points): 4 s on 4 vCPUs (AMD EPYC).", "Together these used 25 vCPU-minutes."]}}